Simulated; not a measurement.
{"formula": "Zr4V2Zn3C3", "space_group": "C2/c", "property": "relaxed structure and formation energy", "method": {"name": "r²SCAN", "program": "dft", "known_error": "On alloys and other crystals with few anions or none in our tests, it missed measured formation enthalpies by 0.05 eV per atom and volumes by 1.5% on average. Its competing phases and elements may have used any of our builds. Put on one zero, their energies agreed within 0.13 meV per atom in nine of ten, but about one magnetic run in fifty ended in another state."}, "notes": ["A learned potential took the relaxation's first steps, and DFT finished it. No distortion of lower symmetry was looked for, except any that an order of spins or orbitals brings, so the crystal may be unstable against one.", "The hull is built from a list of measured and predicted phases of these elements, in the same method. Most of those were relaxed by a learned potential and then loosely by DFT, which in a few left the potential's cell as it was.", "In our tests the cohesive energies of 22 transition metals missed by 0.4 eV per atom on average, and a compound carries its elements' errors in proportion.", "The states at the Fermi level are averaged over about 0.1 eV.", "A label such as Zr1 counts that element's sites, in the structure's order.", "Our list of phases has no other structure of this formula, so none was compared."], "values": {"formation_energy_eV_per_atom": -0.574, "energy_above_hull_meV_per_atom": 80, "cohesive_energy_eV_per_atom": 5.52, "band_gap_eV": 0.0, "states_at_fermi_level_per_eV_per_atom": 0.47, "unenhanced_sommerfeld_coefficient_mJ_per_K2_per_mol_of_atoms": 1.11, "density_g_per_cm3": 6.51, "volume_Å3_per_atom": 14.85, "magnetic_order": "none", "dimensions_of_bonding": 3, "is_polar": false, "nearest_neighbours_Å": {"V–C": 2.03, "Zr–C": 2.29, "Zn–Zn": 2.48}, "neighbours": {"Zr1 and Zr2": "3 C at 2.29 to 2.30 Å, 3 Zn at 2.87 to 2.93 Å, 4 V at 2.95 to 3.30 Å and 5 Zr at 3.17 to 3.27 Å", "V": "3 C (2 at 2.03 and 1 at 2.04 Å), 1 V at 2.70 Å, 3 Zn (2 at 2.79 and 1 at 2.82 Å) and 8 Zr at 2.95 to 3.30 Å", "Zn1 and Zn2": "2 Zn at 2.48 to 2.49 Å (60° apart), 2 V at 2.79 to 2.82 Å and 4 Zr at 2.87 to 2.93 Å", "C1": "2 V at 2.04 Å (180° apart) and 4 Zr at 2.29 Å [CV₂Zr₄ octahedron, angles 85 to 95°]", "C2": "2 V at 2.03 Å (83° apart) and 4 Zr at 2.30 Å [CV₂Zr₄ octahedron, angles 83 to 99°]"}, "lowest_mixture_of_other_formulas": [{"formula": "Zr2V4Zn3C3", "space_group": "C2/c", "share_of_atoms": 0.412, "formation_energy_eV_per_atom": -0.607, "structure_is_from": "OQMD"}, {"formula": "Zr3Zn3C", "space_group": "Fd-3m", "share_of_atoms": 0.343, "formation_energy_eV_per_atom": -0.565, "structure_is_from": "the Materials Project"}, {"formula": "Zr6C5", "space_group": "C2/m", "share_of_atoms": 0.216, "formation_energy_eV_per_atom": -0.975, "structure_is_from": "Alexandria"}, {"formula": "V", "share_of_atoms": 0.029}], "energy_above_that_mixture_meV_per_atom": 80}, "structure": {"cell": {"a": 9.603, "b": 5.543, "c": 13.792, "beta": 103.9}, "sites": [["Zr", "8f", 0.1184, 0.0758, 0.0998], ["Zr", "8f", 0.2116, 0.0866, 0.4003], ["V", "8f", 0.0629, 0.4129, 0.9296], ["Zn", "4e", 0, 0.8408, 0.25], ["Zn", "8f", 0.1288, 0.4536, 0.2481], ["C", "4c", 0.25, 0.25, 0], ["C", "8f", 0.0791, 0.2627, 0.5]], "relaxed_in": "r²SCAN", "before_relaxation": {"source": "a calculated one from the Open Quantum Materials Database", "space_group": "C2/c", "cell": {"a": 9.629, "b": 5.564, "c": 13.903, "beta": 103.67}, "sites": [["Zr", "8f", 0.1175, 0.0757, 0.0987], ["Zr", "8f", 0.2124, 0.0862, 0.4014], ["V", "8f", 0.0635, 0.4129, 0.9304], ["Zn", "4e", 0, 0.8423, 0.25], ["Zn", "8f", 0.1308, 0.4502, 0.2484], ["C", "4c", 0.25, 0.25, 0], ["C", "8f", 0.0792, 0.2625, 0.5]]}}, "notes_on_the_results": {"notes": ["Through its 3 C, each Zr shares edges with 2 Zr and 1 V, and corners with 5 Zr (Zr–C–Zr 87 to 180°) and 4 V. Through its 3 C, V shares edges with 2 Zr and 1 V, and corners with 8 Zr and 1 V (V–C–V 180°). That count leaves out Zn.", "The formation energy is relative to ω-Zr (lower in r²SCAN than its usual form), bcc V, hcp Zn and graphite.", "No lower state came from starting with parallel or opposed spins."]}, "run_times": {"relaxation_and_ground_state": ["The learned potential PET-OMat, first guess at the structure, which DFT may not use (24 atoms): 9 s on 4 vCPUs (AMD EPYC).", "r²SCAN single point, 12 runs: from 7 s (24 atoms, 30 k-points, spin-polarised) to 69 s (48 atoms, 60 k-points, spin-polarised, light settings) on 16 vCPUs, summing to 6.1 min.", "r²SCAN relaxation (24 atoms, 120 k-points, 6 steps): 15 s on 16 vCPUs (AMD EPYC).", "r²SCAN single point with band energies (24 atoms, 144 k-points, bands at 164 k-points): 50 s on 16 vCPUs (Intel Xeon).", "Together these used 1.9 vCPU-hours."]}}